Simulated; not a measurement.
{"formula": "Na3CrTi2S6", "space_group": "C2/m", "property": "plasma frequency and Fermi velocity", "method": {"name": "r²SCAN", "program": "The DFT code and BoltzTraP2 26.3.1", "known_error": "In our tests on 28 metals, its plasma frequencies missed the measured ones by 13% in the median and were mostly too high, most of all in the magnets Fe and FeSn, at 1.7 and 2.6 times the measured."}, "notes": ["BoltzTraP2 interpolated the bands from 784 irreducible k-points. The sums over the Fermi surface are at 300 K, without spin–orbit coupling. The plasma frequency is Drude's, unscreened. All electrons are taken to have one mean free path λ, which isn't calculated. Correlations that make electrons heavier are left out.", "These are the figures of the magnetic order that is given, and can change much with that order.", "The remaining notes are on the crystal's structure and ground state.", "Without a U, r²SCAN can turn an insulating sulfide or selenide with moments into a metal, as r²SCAN did GaV₄S₈ in our tests, though most such metals had no gap in HSE06 either.", "r²SCAN can give a metal moments that are too large, or that the real one lacks, and can choose the wrong order."], "caution": "The crystal's structure or ground state is in some doubt; see the notes after the results.", "values": {"plasma_frequency_eV": 1.48, "rms_fermi_velocity_1e5_m_per_s": 2.19, "resistivity_times_mean_free_path_1e-16_ohm_m2": 51.9, "lowest_plasma_frequency_eV": 0.46, "highest_plasma_frequency_eV": 2.09, "resistivity_times_mean_free_path_along_best_axis_1e-16_ohm_m2": 26.7, "resistivity_times_mean_free_path_along_worst_axis_1e-16_ohm_m2": 530, "spin_polarisation_of_current_percent": -100}, "structure": {"cell": {"a": 6.178, "b": 10.704, "c": 6.888, "beta": 107.28}, "sites": [["Na", "2a", 0, 0, 0], ["Na", "4g", 0, 0.3296, 0], ["Cr", "2d", 0, 0.5, 0.5], ["Ti", "4h", 0, 0.1595, 0.5], ["S", "4i", 0.2478, 0, 0.7135], ["S", "8j", 0.2319, 0.337, 0.7072]], "relaxed_in": "r²SCAN", "starting_structure": "a calculated one from the Alexandria database"}, "ground_state": {"method": "r²SCAN", "program": "dft", "energy_above_hull_meV_per_atom": 15, "magnetic_order": "ferrimagnetic", "kind_of_order_is_decided_in_this_method": false}, "notes_on_the_results": {"notes": ["The plasma frequency is 2.09 eV along a, 1.40 along b and 0.46 normal to the ab plane, with a root mean square of 1.48.", "The resistivity times λ is 26.7 × 10⁻¹⁶ Ω m² along a, 53.8 along b and 530 normal to the ab plane, with a harmonic mean of 51.9.", "The mean plasma frequency is 0.00 eV for the majority spin and 1.48 eV for the minority spin, which add in squares. In these sums the two spins have 0.00 and 0.32 states per eV and atom. With one relaxation time, the current's spin polarisation is 100%, in favour of the minority spin.", "The remaining notes are on the crystal's structure and ground state.", "The magnetic order is undecided, since the lowest states are too close to rank with confidence."]}, "run_times": {"this_property": ["r²SCAN single point with band energies, 5 runs (12 atoms, 8×8×8 k-mesh, spin-polarised): from 43 s (bands at 320 k-points) to 95 s (bands at 784 k-points) on 16 vCPUs (Intel Xeon), summing to 5.2 min.", "BoltzTraP2, band interpolation and Boltzmann transport, 3 runs (12 atoms, 6 bands): from 3 s (114 irreducible k-points) to 6 s (784 irreducible k-points) on 4 vCPUs (AMD EPYC), summing to 12 s.", "Together these used 85 vCPU-minutes."]}}